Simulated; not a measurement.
{"formula": "Dy4Te3S4", "space_group": "C2/m", "property": "point defect", "of": {"defect": "Te vacancy", "site": ["Te", "4i", 0.3673, 0, 0.6348]}, "method": {"name": "HSE06 supercell at one k-point, with the atoms held where r²SCAN+rVV10 left them after a search in PBEsol, and corrected for its size", "program": "VASP 6.6.1, with our DFT code for the band gap and the permittivities, and pydefect 0.10.1 for the correction", "known_error": "Seven anion vacancies' levels were 0.5 eV from measured ones on average."}, "notes": ["Only the nearest neighbours are listed, so longer bonds may be left out.", "The remaining notes are on the crystal's structure and ground state.", "Dy is calculated as trivalent, with its 4f electrons held in the core, so their moment and levels are left out. Its PAW file is pslibrary's, regenerated with an added f projector that was set by agreement with VASP.", "The gap in r²SCAN+rVV10 is typically 20 to 30% too narrow, by our tests.", "The ground state's values with spin–orbit coupling are our DFT code's without it, plus the changes that VASP finds in r²SCAN, since our DFT code can't add it with our PAW files that hold 4f electrons in the core."], "caution": "Some of these results are doubtful; see the notes after them.", "values": {"host_band_gap_eV": 2.07, "stable_charges": [2, 0, -2], "further_charges_may_be_stable": true, "transition_levels": [{"charges": "+2/0", "above_valence_band_eV": 0.32, "below_conduction_band_eV": 1.75}, {"charges": "0/-2", "above_valence_band_eV": 1.9, "below_conduction_band_eV": 0.17}]}, "structure": {"cell": {"a": 6.693, "b": 13.771, "c": 6.68, "beta": 103.2}, "sites": [["Dy", "8j", 0.2394, 0.3394, 0.744], ["Te", "2a", 0, 0, 0], ["Te", "4i", 0.3673, 0, 0.6348], ["S", "4g", 0, 0.2824, 0], ["S", "4h", 0, 0.2113, 0.5]], "relaxed_in": "r²SCAN+rVV10", "starting_structure": "a calculated one from the Materials Project"}, "ground_state": {"method": "r²SCAN+rVV10", "program": "our DFT code", "energy_above_hull_meV_per_atom": 0, "magnetic_order_without_4f_moments": "none"}, "notes_on_the_results": {"notes": ["Charges from +2 to −2 were calculated, in a supercell of 55 atoms whose images lie 10.7 Å apart. There, at one mean-value k-point, away from Γ, VASP relaxed 13 defect structures with PBEsol, and then, with r²SCAN+rVV10, the best at each charge that the defect held. A relaxation stops, often at its first step in the second functional, once it is predicted to gain under 4 meV more in the first or 8 meV in the second, and that gain is counted. One that runs out of steps may have up to 50 meV left. The size correction (after Kumagai and Oba) uses a static permittivity taken as 13 to 42 by axis. In our DFT code's perturbation theory with r²SCAN a polar vibration is too near zero in frequency to fix the permittivity, and that vibration is taken as real and very soft. Of two sites it is on the one that is lowest at a charge of 0, by 3.00 eV in PBEsol. Its other charges were started only there, and on another site its levels may differ.", "VASP then ran HSE06 on four of the defect's structures and on the perfect cell, with the atoms held. Those are the states that were stable in r²SCAN or might become so, and the hybrid hasn't tested any other charge. The valence-band top is the perfect cell's highest level, moved by r²SCAN's step from its k-point to the true top, and the gap of 2.1 eV is HSE06's by our DFT code. These values leave out spin–orbit coupling, which narrows the ground state's gap by 0.06 eV. The 4f electrons of Dy are held in the core, so any band edge, level or trapping that they would bring is left out.", "As the Fermi level rises through the gap, the defect's charge goes from +2 to 0, then −2. (+2/0) lies 0.32 eV above the valence-band top and 1.75 eV below the conduction-band bottom. It takes more than one electron at once, and there the charge +1 lies at most 0.32 eV higher (which is what a free hole adds to the charge of 0), so the size of any negative U isn't known. (0/−2) lies 1.90 eV above the valence-band top and 0.17 eV below the conduction-band bottom. It takes more than one electron at once (negative U), and there the charge −1 lies 0.11 eV higher.", "Counting from the valence-band top, the study from r²SCAN+rVV10's energies, in the same gap, has (0/−2) at 1.74 eV.", "At a charge of 0, one Te atom nearby moves 1.4 Å, to lie between two empty sites, and then has 4 Dy at 3.08 Å. At a charge of −2, one Te atom nearby moves 1.4 Å, to lie between two empty sites, and then has 4 Dy at 3.11 Å, and 4 atoms have between them formed 2 Te–Te bonds of 3.15 to 3.20 Å. At a charge of +2, one Te atom nearby moves 1.4 Å, to lie between two empty sites, and then has 4 Dy at 3.06 to 3.09 Å, while 2 other Te atoms move 0.9 Å, and 10 atoms have between them formed 5 Te–Te bonds of 2.90 to 3.28 Å.", "That near the conduction-band bottom, and at so high a charge, (0/−2) may not lie in the gap at all, given the error of the correction for the cell's size."]}, "run_times": {"this_property": ["Our DFT code, r²SCAN single point, 2 runs (11 atoms): 9 s (36 k-points) and 22 s (135 k-points) on 4 vCPUs (AMD EPYC).", "Our DFT code, r²SCAN single point with band energies (11 atoms, 36 k-points, bands at 81 k-points): 9 s on 16 vCPUs (AMD EPYC).", "Our DFT code, r²SCAN single point with band energies, 2 runs (11 atoms): 14 s (80 k-points, bands at 4 k-points) and 16 s (36 k-points, bands at 36 k-points) on 4 vCPUs (AMD EPYC).", "Our DFT code, HSE06 single point with band energies (11 atoms, 36 k-points, bands at 5 k-points): 2.8 min on 16 vCPUs (AMD EPYC).", "Our DFT code, r²SCAN DFPT Γ-point phonons, permittivity and Born charges with their ground state (11 atoms, 60 k-points, 96-point k-mesh for the field's response in a reduced basis, 1,280-point k-mesh for the sum of the electric susceptibility): 6.1 min on 16 vCPUs (AMD EPYC).", "Our DFT code, r²SCAN DFPT Γ-point phonons with their ground state (11 atoms, 240 k-points): 16 min on 16 vCPUs (AMD EPYC).", "pydefect, finite-size charge corrections, 16 runs: 2 to 4 s each on 4 vCPUs, summing to 41 s.", "Its runs, timed or not, include those on the perfect crystal, and the semilocal search for the defect's structures."]}}